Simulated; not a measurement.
{"formula": "Tl2Y4Cu4S9", "space_group": "C2/m", "property": "relaxed structure and formation energy", "method": {"name": "r²SCAN", "program": "our DFT code", "known_error": "On compounds other than oxides and halides in our tests, it missed measured formation enthalpies by 0.06 eV per atom and volumes by 1.6% on average. Its competing phases and elements may have used any of our builds. Put on one zero, their energies agreed within 0.13 meV per atom in nine of ten, but about one magnetic run in fifty ended in another state."}, "notes": ["A learned potential took the relaxation's first steps, and DFT finished it. No distortion of lower symmetry was looked for, except any that an order of spins or orbitals brings, so the crystal may be unstable against one.", "The values with spin–orbit coupling rest on a further run, with no atom moved. All the others leave it out. In our tests on six compounds, our DFT code and VASP differed by 0.01 eV per atom on average in the coupling's effect on the formation energy.", "The hull is built from a list of measured and predicted phases of these elements, in the same method. Most of those were relaxed by a learned potential and then loosely by DFT, which in a few left the potential's cell as it was.", "In our tests the cohesive energies of 22 transition metals missed by 0.4 eV per atom on average, and a compound carries its elements' errors in proportion.", "Without spin–orbit coupling, which lowers free atoms of Tl, Pb, Bi and Po, the cohesive energy is too high.", "A label such as Y1 counts that element's sites, in the structure's order.", "Our list of phases has no other structure of this formula, so none was compared.", "r²SCAN puts Cu's and Ag's filled d levels too high, so such a compound's gap is typically 0.6 to 1.1 eV too narrow, and can close."], "values": {"formation_energy_eV_per_atom": -1.457, "energy_above_hull_meV_per_atom": 1, "cohesive_energy_eV_per_atom": 4.76, "band_gap_eV": 1.05, "gap_is_direct": false, "least_direct_gap_eV": 1.31, "density_g_per_cm3": 5.34, "volume_Å3_per_atom": 21.38, "magnetic_order": "none", "formation_energy_with_spin_orbit_eV_per_atom": -1.439, "band_gap_with_spin_orbit_eV": 1.04, "least_direct_gap_with_spin_orbit_eV": 1.31, "dimensions_of_bonding": 3, "is_polar": false, "nearest_neighbours_Å": {"Cu–S": 2.33, "Y–S": 2.68, "Tl–S": 3.15}, "neighbours": {"Tl": "7 S at 3.15 to 3.51 Å and 2 Cu at 3.65 Å [1 more S at 3.80 Å]", "Y1": "6 S at 2.68 to 2.80 Å and 5 Cu (1 at 3.23, 2 at 3.24 and 2 at 3.29 Å) [YS₆ octahedron, angles 87 to 94°]", "Y2": "6 S at 2.68 to 2.81 Å [YS₆ octahedron, angles 84 to 96°]", "Cu1": "4 S (1 at 2.33, 2 at 2.35 and 1 at 2.47 Å), 4 Y (2 at 3.24 and 2 at 3.33 Å) and 2 Tl at 3.65 Å [CuS₄ tetrahedron, angles 106 to 118°]", "Cu2": "4 S (2 at 2.33, 1 at 2.35 and 1 at 2.48 Å), 1 Cu at 2.59 Å and 3 Y (1 at 3.23 and 2 at 3.29 Å) [CuS₄ tetrahedron, angles 107 to 115°]", "S1": "4 Y at 2.81 Å", "S2": "2 Cu at 2.33 Å (115° apart), 3 Y (1 at 2.72 and 2 at 2.80 Å) and 1 Tl at 3.15 Å", "S3": "1 Cu at 2.33 Å, 3 Y (2 at 2.72 and 1 at 2.77 Å) and 2 Tl at 3.26 Å", "S4": "2 Cu at 2.35 Å (114° apart), 2 Y at 2.68 Å and 2 Tl at 3.20 Å", "S5": "3 Cu (1 at 2.35, 1 at 2.47 and 1 at 2.48 Å), 2 Y at 2.70 Å and 2 Tl at 3.51 Å"}, "shortest_distances_of_other_pairs_Å": {"Tl–Tl": 3.94, "Y–Y": 3.94}, "lowest_mixture_of_other_formulas": [{"formula": "TlY2CuS4", "space_group": "Cmcm", "share_of_atoms": 0.842, "formation_energy_eV_per_atom": -1.689, "structure_is_from": "Alexandria"}, {"formula": "Cu3S2", "space_group": "P-42_1m", "share_of_atoms": 0.132, "formation_energy_eV_per_atom": -0.267, "structure_is_by_analogy": true}, {"formula": "Cu", "share_of_atoms": 0.026}], "energy_above_that_mixture_meV_per_atom": 1}, "structure": {"cell": {"a": 13.753, "b": 3.935, "c": 15.93, "beta": 109.52}, "sites": [["Tl", "4i", 0.0244, 0, 0.7696], ["Y", "4i", 0.2331, 0, 0.6043], ["Y", "4i", 0.3456, 0, 0.9464], ["Cu", "4i", 0.2519, 0, 0.2302], ["Cu", "4i", 0.4318, 0, 0.5396], ["S", "2a", 0, 0, 0], ["S", "4i", 0.1368, 0, 0.4246], ["S", "4i", 0.2987, 0, 0.1023], ["S", "4i", 0.3446, 0, 0.7778], ["S", "4i", 0.3916, 0, 0.3756]], "relaxed_in": "r²SCAN", "before_relaxation": {"source": "a guess, made by putting other elements into another crystal's structure, and relaxing or resizing it with learned potentials", "space_group": "C2/m", "cell": {"a": 13.782, "b": 3.949, "c": 15.918, "beta": 109.61}, "sites": [["Tl", "4i", 0.0244, 0, 0.7714], ["Y", "4i", 0.2326, 0, 0.6043], ["Y", "4i", 0.3459, 0, 0.9466], ["Cu", "4i", 0.2507, 0, 0.2302], ["Cu", "4i", 0.4322, 0, 0.5404], ["S", "2a", 0, 0, 0], ["S", "4i", 0.1373, 0, 0.4244], ["S", "4i", 0.2984, 0, 0.102], ["S", "4i", 0.3446, 0, 0.7781], ["S", "4i", 0.3912, 0, 0.376]]}}, "notes_on_the_results": {"notes": ["Through its 7 S, Tl shares faces with 2 Tl, edges with 4 Y and 5 Cu, and corners with 9 Y and 4 Cu. Through its 6 S, Y1 shares edges with 3 Tl, 4 Y and 5 Cu, and corners with 3 Tl, 1 Y (Y–S–Y 148°) and 4 Cu. Through its 6 S, Y2 shares edges with 1 Tl, 5 Y and 2 Cu, and corners with 6 Tl, 3 Y (Y–S–Y 148 to 180°) and 1 Cu. Through its 4 S, Cu1 shares edges with 3 Tl and 4 Y, and corners with 2 Tl, 1 Y and 4 Cu (Cu–S–Cu 114 to 150°). Through its 4 S, Cu2 shares edges with 2 Tl, 3 Y and 1 Cu, and corners with 2 Tl, 4 Y and 4 Cu (Cu–S–Cu 115 to 150°).", "The formation energy is relative to hcp Tl, hcp Y (ferromagnetic in r²SCAN, unlike the real metal; the moments lower that metal by about 40 meV per Y atom), fcc Cu and orthorhombic S₈.", "The relaxed crystal is itself among the listed phases, one built by analogy with a form of K₂Ho₄Cu₄S₉.", "No moments survive from a start with parallel spins.", "The band gap is indirect, from Γ to the zone-boundary point k = (1, 0, 0). The least direct gap lies at the zone-boundary point k = (1, 0, 0). Here k is in the reciprocal axes of the conventional cell."]}, "run_times": {"relaxation_and_ground_state": ["The learned potential PET-MAD, first guess at the structure, which DFT may not use (19 atoms): 13 s on 4 vCPUs (Intel Xeon).", "Our DFT code, r²SCAN single point (19 atoms, 36 k-points, spin-polarised): 6 s on 16 vCPUs (AMD EPYC).", "Our DFT code, r²SCAN single point (19 atoms, 25 k-points): 11 s on 4 vCPUs (Intel Xeon).", "Our DFT code, r²SCAN relaxation, 2 runs (19 atoms): 8 s (120 k-points, 2 steps) and 21 s (36 k-points, 6 steps) on 16 vCPUs.", "Our DFT code, r²SCAN single point with band energies, 2 runs (19 atoms, 36 k-points): 5 s (bands at 27 k-points) and 7 s (bands at 62 k-points) on 16 vCPUs (AMD EPYC).", "Our DFT code, r²SCAN+SOC single point with band energies (19 atoms, 25 k-points, bands at 10 k-points): 9 s on 16 vCPUs (AMD EPYC).", "Together these used 17 vCPU-minutes."]}}